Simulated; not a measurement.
{"formula": "SrTiO3", "space_group": "R-3c", "property": "infrared spectrum", "method": {"name": "r²SCAN, from the harmonic vibrations at Γ and the Born charges", "program": "dft", "known_error": "In our tests of r²SCAN on 200 measured infrared and Raman lines of 41 crystals, half of the frequencies were within 1.6% and nine in ten within 7%, soft ones worst, but no intensity was compared with a measurement."}, "notes": ["By symmetry, the optical modes are A1g + 4Eg, seen in Raman spectra alone; 3A2u + 5Eu, seen in infrared spectra alone; and 2A1u + 3A2g, seen in neither.", "Only a few kinds of bond are examined in naming a mode's motion, so it may also stretch others.", "The lines are at their harmonic, transverse frequencies, and a negative one is imaginary. Stability away from Γ wasn't calculated. Intensities are areas, averaged over directions and for a mole of the formula as it's written. A relative one has the largest as 100, and is null where symmetry forbids the line. Brackets give the direction of the field that is absorbed. Only the main shares of the kinetic energy are given.", "The remaining notes are on the crystal's structure and ground state.", "The gap in r²SCAN is typically 20 to 30% too narrow, by our tests."], "caution": "Some of these results are doubtful; see the notes after them.", "structure": {"cell": {"a": 5.526, "c": 13.518}, "sites": [["Sr", "6a", 0, 0, 0.25], ["Ti", "6b", 0, 0, 0], ["O", "18e", 0.4815, 0, 0.25]], "relaxed_in": "r²SCAN", "starting_structure": "a calculated one from the Open Quantum Materials Database"}, "values": {"infrared_active_lines": 8, "strongest_line_cm-1": null, "as_calculated_for_the_unstable_structure": {"strongest_line_cm-1": null, "its_intensity_km_per_mol": null, "total_intensity_km_per_mol": 10629, "highest_polar_longitudinal_frequency_cm-1": 768, "lines": [{"frequency_cm-1": -92, "symmetry": "A2u (∥ c)", "relative_intensity": 49, "raman_active": false, "kinetic_energy": "O 66%, Ti 30%", "motion": "stretches Ti–O"}, {"frequency_cm-1": -86, "symmetry": "Eu (⊥ c)", "relative_intensity": 100, "raman_active": false, "kinetic_energy": "O 64%, Ti 34%", "motion": "stretches Ti–O"}, {"frequency_cm-1": 17, "symmetry": "Eg", "relative_intensity": null, "raman_active": true, "kinetic_energy": "O 100%"}, {"frequency_cm-1": 85, "symmetry": "A1g", "relative_intensity": null, "raman_active": true, "kinetic_energy": "O 100%"}, {"frequency_cm-1": 137, "symmetry": "A2g", "relative_intensity": null, "raman_active": false, "kinetic_energy": "Sr 100%"}, {"frequency_cm-1": 142, "symmetry": "Eg", "relative_intensity": null, "raman_active": true, "kinetic_energy": "Sr 99%"}, {"frequency_cm-1": 162, "symmetry": "A2u (∥ c)", "relative_intensity": 0, "raman_active": false, "kinetic_energy": "Sr 48%, Ti 44%"}, {"frequency_cm-1": 165, "symmetry": "Eu (⊥ c)", "relative_intensity": 0, "raman_active": false, "kinetic_energy": "Sr 49%, Ti 40%"}, {"frequency_cm-1": 253, "symmetry": "Eu (⊥ c)", "relative_intensity": 0, "raman_active": false, "kinetic_energy": "O 100%"}, {"frequency_cm-1": 265, "symmetry": "A1u", "relative_intensity": null, "raman_active": false, "kinetic_energy": "O 100%"}, {"frequency_cm-1": 432, "symmetry": "A1u", "relative_intensity": null, "raman_active": false, "kinetic_energy": "Ti 100%"}, {"frequency_cm-1": 433, "symmetry": "Eu (⊥ c)", "relative_intensity": 0, "raman_active": false, "kinetic_energy": "Ti 100%"}, {"frequency_cm-1": 442, "symmetry": "A2g", "relative_intensity": null, "raman_active": false, "kinetic_energy": "O 100%"}, {"frequency_cm-1": 446, "symmetry": "Eg", "relative_intensity": null, "raman_active": true, "kinetic_energy": "O 100%"}, {"frequency_cm-1": 472, "symmetry": "Eg", "relative_intensity": null, "raman_active": true, "kinetic_energy": "O 100%", "motion": "stretches Ti–O"}, {"frequency_cm-1": 529, "symmetry": "A2u (∥ c)", "relative_intensity": 7, "raman_active": false, "kinetic_energy": "O 100%", "motion": "stretches Ti–O"}, {"frequency_cm-1": 533, "symmetry": "Eu (⊥ c)", "relative_intensity": 15, "raman_active": false, "kinetic_energy": "O 100%", "motion": "stretches Ti–O"}, {"frequency_cm-1": 836, "symmetry": "A2g", "relative_intensity": null, "raman_active": false, "kinetic_energy": "O 100%", "motion": "stretches Ti–O"}]}}, "measured": ["The measured highest infrared-active phonon that isn't an LO mode is 546 cm⁻¹, at room temperature, by infrared reflectivity, on a bulk crystal, for the crystal whose published structure has space group Pm-3m (Xu et al., Nature Communications, 2024).", "A measured frequency includes anharmonicity, which a harmonic one leaves out, and a mode that the measurement doesn't see can lie higher."], "ground_state": {"method": "r²SCAN", "program": "dft", "energy_above_hull_meV_per_atom": 0, "magnetic_order": "none"}, "notes_on_the_results": {"notes": ["The mode at 86i cm⁻¹ would give the strongest line if its frequency were real. No line or strength counts as a value, since the structure is unstable.", "The Born charges, as means over directions and each element's atoms, are 2.51 for Sr, 7.13 for Ti and −3.21 for O. A line's dipole needn't follow from the mean Born charges, since their principal values run from −5.67 to −1.98 for O.", "An imaginary frequency means that in r²SCAN the crystal would distort along that vibration. Moving the atoms along the vibration at 92i cm⁻¹ would lower the space group to R3c."]}, "run_times": {"this_property": ["r²SCAN DFPT Γ-point phonons, permittivity and Born charges with their ground state (10 atoms, 5×5×5 k-mesh, further k-points of its own for the field's response): 19 s on 16 vCPUs (AMD EPYC)."]}}